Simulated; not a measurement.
{"material": "amorphous Ta₅₈Pb₃₁Al₁₁ oxide", "nominal_atomic_percent": {"Al": 3.76, "O": 65.81, "Pb": 10.6, "Ta": 19.83}, "how_its_cells_were_made": "The learned potential PET-MAD-S 1.6 cooled 6 melts of about 102 atoms (starting temperature 4300 to 4500 K) at 95 to 99 K/ps, with its pressure corrected to DFT's, to 45% of their starting temperature, and then to 300 K in a few ps. VASP, in r²SCAN+rVV10 without spin, then relaxed each glass's atoms and volume at 0 K. Springs kept the hot anions from pairing. So fast a quench leaves more disorder than a real glass has, and the composition may really crystallise or unmix.", "cell": "Number 2 of 6. One cell's values scatter about the glass's.", "atoms_in_the_cell": {"Al": 4, "O": 66, "Pb": 10, "Ta": 20}, "structure": {"method": "A learned potential's quench, last relaxed in r²SCAN+rVV10 by our DFT code.", "cubic_cell_side_angstrom": 11.477, "positions_angstrom": {"Al": [[7.16, 1.55, 3.06], [0.94, 4.65, 7.86], [11.13, 4.17, 4.99], [2.79, 4.14, 5.44]], "O": [[6.7, 1.74, 1.38], [3.18, 0.25, 0.6], [2.61, 2.5, 5.0], [9.12, 9.51, 3.59], [1.19, 0.53, 6.85], [1.18, 2.04, 0.43], [1.79, 7.3, 3.16], [0.83, 2.97, 8.32], [2.87, 6.89, 6.79], [3.9, 7.08, 9.61], [8.25, 5.64, 3.41], [10.58, 1.8, 10.09], [8.18, 11.06, 5.86], [4.81, 4.46, 9.36], [8.82, 0.91, 3.13], [11.44, 2.46, 5.22], [3.75, 9.63, 10.33], [1.02, 0.01, 9.48], [1.38, 0.93, 3.01], [9.94, 0.89, 7.62], [7.81, 10.92, 8.36], [2.21, 5.31, 8.88], [0.05, 7.14, 5.76], [0.21, 5.73, 1.22], [2.03, 8.87, 5.1], [6.44, 6.62, 10.37], [8.67, 5.93, 0.84], [2.23, 3.68, 2.44], [8.88, 7.36, 5.5], [7.1, 9.13, 10.21], [6.93, 3.13, 3.74], [9.82, 4.92, 5.95], [2.86, 5.48, 4.27], [5.62, 1.33, 10.29], [9.79, 10.38, 10.08], [7.45, 8.71, 7.27], [10.01, 3.69, 1.07], [1.93, 9.1, 0.96], [6.14, 0.7, 6.95], [2.83, 5.87, 0.77], [10.09, 7.24, 2.73], [8.86, 4.5, 9.98], [6.57, 7.58, 4.73], [7.45, 2.43, 8.52], [8.35, 6.37, 7.86], [1.18, 4.69, 6.09], [9.74, 3.74, 3.68], [5.14, 9.99, 5.56], [10.08, 8.53, 7.78], [11.15, 11.24, 4.73], [0.18, 5.12, 3.58], [7.0, 5.07, 5.86], [4.92, 8.25, 0.49], [3.98, 2.73, 0.66], [3.91, 4.34, 6.76], [5.54, 10.75, 0.83], [5.19, 9.55, 8.36], [8.4, 2.4, 5.85], [7.17, 8.18, 2.27], [4.12, 9.66, 2.79], [6.31, 0.21, 3.8], [4.1, 1.07, 2.74], [9.3, 7.67, 10.14], [3.01, 11.43, 5.05], [11.14, 5.76, 8.26], [5.47, 6.77, 7.53]], "Pb": [[0.07, 3.78, 10.87], [0.53, 9.11, 2.9], [4.99, 2.28, 8.36], [11.44, 0.02, 11.41], [5.13, 7.45, 2.91], [8.4, 2.43, 10.71], [2.69, 10.05, 6.9], [4.86, 4.88, 0.13], [1.75, 7.07, 10.56], [7.65, 9.93, 0.89]], "Ta": [[4.53, 11.1, 3.94], [8.08, 1.2, 7.3], [8.28, 6.17, 10.53], [2.44, 1.94, 1.78], [7.02, 6.88, 6.49], [3.61, 9.84, 0.7], [1.26, 1.18, 4.96], [9.97, 5.13, 2.24], [8.16, 4.01, 4.82], [6.31, 10.23, 7.05], [1.74, 5.54, 2.36], [8.83, 9.29, 9.03], [3.97, 5.65, 8.13], [5.13, 1.15, 0.55], [9.33, 11.15, 4.41], [8.46, 7.59, 3.61], [10.09, 6.7, 7.03], [0.16, 1.22, 8.38], [1.84, 7.02, 5.25], [5.28, 8.37, 10.07]]}}, "density": {"method": "The volume that VASP's r²SCAN+rVV10 gave after the learned potential's quench.", "known_error": "It was 4% from the measured density (root mean square) in 45 oxide glasses and dense films.", "g_per_cm3": 7.53}, "thermal_conductivity": {"method": "Calculated by the harmonic theory of Allen and Feldman, in r²SCAN+rVV10 without spin, by our plane-wave PAW DFT code. That relaxed the cell's atoms again at its volume, to 0.003 eV/Å, and found its force constants by perturbation theory, at 500 eV and Γ. They were interpolated to 4×4×4 wavevectors, with the long-ranged forces of the Born charges. A mode's diffusivity sums its couplings to the others by the heat flux, and we gave that sum's delta function a Gaussian's standard deviation of 1 meV, which is four spacings of the lower half of the modes. The modes have Bose–Einstein statistics, and the structure is frozen at every temperature. Anharmonicity, the long free paths of sound waves, any electrons' heat and a film's interfaces are left out.", "known_error": "It usually reads low, and it failed its check on films. For about 55 bulk oxide glasses at room temperature, it gave a median 0.8 of the measured value, and 0.65 to 1.1 for eight in ten. About a quarter of those were measured as diffusivities, which we multiplied by our own heat capacities. For 19 oxide and nitride films the median was 0.8 too, but that range was 0.5 to 1.6, and it predicted the changes between one laboratory's films no better than assuming none. In–Zn and In–Ga–Zn oxides read 0.45 to 0.75, and no oxide of Hf or Zr could be checked. Other temperatures are nearly unchecked, and the cold values can be much lower still, as Si₃N₄'s was at 100 K.", "at_300_k_w_per_m_k": 0.522, "along_x_y_and_z_at_300_k_w_per_m_k": [0.51, 0.535, 0.522], "by_temperature_w_per_m_k": {"100 K": 0.266, "150 K": 0.359, "200 K": 0.43, "250 K": 0.483, "300 K": 0.522, "400 K": 0.574, "500 K": 0.605, "600 K": 0.623}}, "dielectric_response": {"method": "Perturbation theory in r²SCAN+rVV10 by our DFT code, on a shifted 2×2×2 mesh, with the ions' part from the harmonic modes at Γ. One soft mode can dominate that part in a cell.", "known_error": "These weren't themselves checked against measurements. In 356 oxide cells both constants were a median 2% above those of a method in VASP, whose static constant erred by about 25% against measured oxides. That one was 1.6 to 1.8 times too high for five of nine films with much La or Zr, and only 0.4 to 0.6 of the four highest measured constants, those of Nb₂O₅, SrTa₂O₆, LaLuO₃ and a bismuth borate.", "electronic_dielectric_constant": 4.22, "static_dielectric_constant": 20.3, "mean_born_charges_e": {"Al": 3.12, "O": -2.46, "Pb": 3.08, "Ta": 5.97}}, "run_times": ["r²SCAN+rVV10 relaxation, perturbation theory with a field and Allen–Feldman sums in our DFT code (100 atoms): 662 s on 16 vCPUs (AMD EPYC)."]}